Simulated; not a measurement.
{"material": "amorphous SiO₂/largely crystalline HfO₂ with an oxide layer of 75% Ba and 25% Sc", "family": "dipole layers between amorphous silica and largely crystalline hafnia", "design": {"dopant": "Ba", "codopant": "Sc", "share": 25}, "added_cations_1e14_per_cm2": {"Ba": 5.44, "Sc": 1.81}, "method": "Learned potentials made this structure. NEP89 quenched the two films, and PET-MAD relaxed them, and then, with every mass set to 25 u, melted the middle of the stack at 5000 K, held it at 3200 K for 4.5 ps, cooled it to 1400 K in 9 ps and then to 100 K, and relaxed it. r²SCAN at 500 eV (PAW, Γ point, dipole correction) then relaxed it for up to 12 steps, towards 0.12 eV/Å. Atoms tagged 0 stayed where the potentials put them, and those tagged 2 moved as one body. The undoped stacks' and crystalline oxides' values were calculated beforehand in the DFT code, with the same PAW files. A threshold shift is the vacuum step of a blank, which is the same stack with a layer of HfO₂, less this stack's.", "check_against_measurements": "This method missed its check: for six elements, differences between mean shifts were 0.32 V off, where 0.25 was allowed and predicting no change gives 0.44. That supports a large change's direction, and not its size. The other quantities are unchecked. No measured shift was compared for Ba. Measured with Sc alone, in other stacks: −0.05 V for a whole film of its oxide, with fixed charge taken out (Adachi et al., ECS Transactions 11(4), 157, 2007).", "limits": "There is no silicon channel, gate metal or fixed charge, and the layer was put at the interface by hand. The potentials have no explicit long-range electrostatics. PET-MAD's energies favour large dipoles more than r²SCAN's do, so it probably exaggerates differences between layers. The slab's free faces can set its gap. The melt's height is fixed by an assumed volume for each oxide, which the added thickness mostly repeats.", "note": "This is one small glass. Its step scatters from glass to glass by 0.6 to 1.2 V, depending on the layer, so only the mean of many is a prediction. A state's shares are as the DFT code divides it among the atoms, and another division would give other shares.", "zero_of_the_shifts": "The blank only adds HfO₂ to HfO₂, which should shift nothing, yet its vacuum step lies 0.26 ± 0.05 V from that of the stack with no layer, for an unknown cause. So the zero of these shifts is unsure by about that much, and those from the blank were mostly more negative than the measured ones.", "threshold_shift_of_all_cells_V": {"mean": -1.13, "standard_error": 0.088, "cells": 126, "mean_from_the_stack_with_no_layer": -0.873}, "r2SCAN": {"vacuum_step_hafnia_less_silica_eV": -0.614, "slab_gap_eV": 3.988, "highest_filled_state_shares": {"O": 0.95, "Si": 0.04, "Hf": 0.0, "Ba": 0.01, "Sc": 0.0}, "lowest_empty_state_shares": {"O": 0.56, "Si": 0.02, "Hf": 0.24, "Ba": 0.1, "Sc": 0.08}, "threshold_shift_V": -0.957, "largest_force_left_eV_per_angstrom": 0.092, "dopants": {"Ba": {"effective_coordination_number": 5.95, "oxygen_bond_angstrom": 2.732, "share_of_its_oxygens_on_Si": 0.58, "share_of_its_oxygens_on_Hf": 0.52}, "Sc": {"effective_coordination_number": 4.73, "oxygen_bond_angstrom": 2.059, "share_of_its_oxygens_on_Si": 0.5, "share_of_its_oxygens_on_Hf": 0.5}}, "Si_O_Si_bridges": 42, "oxygens_on_one_Si": 13, "O_O_bonds": 0}, "structure_from_the_learned_potentials": {"cell_angstrom": [10.5, 10.5, 29.0], "elements": "O Si Si O O Si Si O O Si O O O O O O Si Si O O O O O Si O O O O O Si O O Si Si Si O O O O O Si O Si O O Si O Si O O O O O O Si Si Si O Si O Si O O O O O Si Si Si O O O O O O O Hf O O Hf Hf O Hf O Hf O O Hf O O O Hf O O Hf O Hf O O Hf O O O O Hf O O O Hf Hf O O O Hf O Hf O Hf O O O Hf O Hf O Hf O O O Hf O O Hf O O Hf O Hf O O O Hf O O O O O Ba Ba O O Sc Ba O O Ba O Ba Ba O Sc", "tags": "01110110100100100000110011110000010110001101001101000110001101001101100012212112121121211212222111121122221221122221211121122112121112212211212211111111111111111", "positions_angstrom": [[3.617, 1.126, 7.213], [10.183, 1.297, 11.681], [7.794, 2.224, 13.525], [4.342, 4.123, 11.908], [2.63, 7.328, 5.386], [6.816, 6.367, 11.641], [2.548, 1.246, 11.253], [6.095, 4.151, 5.623], [6.605, 7.073, 13.065], [1.507, 3.139, 6.009], [9.418, 0.23, 5.84], [2.107, 7.827, 10.024], [2.141, 4.634, 5.77], [0.182, 6.115, 5.832], [5.978, 3.04, 10.062], [10.441, 2.784, 5.676], [6.279, 2.517, 5.813], [1.749, 6.162, 6.162], [7.219, 9.412, 6.691], [8.988, 1.961, 7.763], [10.019, 10.278, 12.201], [9.504, 7.774, 13.092], [2.459, 2.173, 5.112], [8.832, 9.543, 6.792], [5.465, 6.645, 10.79], [2.105, 10.266, 10.854], [8.021, 6.741, 10.654], [1.423, 8.401, 12.392], [9.32, 8.074, 6.396], [2.61, 7.685, 8.481], [4.846, 8.746, 6.153], [6.202, 2.205, 7.412], [6.778, 5.261, 6.613], [10.29, 8.652, 12.056], [9.443, 6.507, 6.768], [10.006, 1.407, 10.084], [6.968, 4.766, 11.863], [1.699, 2.822, 7.604], [9.465, 6.393, 8.399], [7.808, 2.2, 5.361], [8.552, 6.214, 16.835], [4.228, 8.975, 10.361], [3.26, 8.761, 5.929], [10.035, 8.22, 10.486], [5.09, 1.649, 5.096], [9.194, 1.832, 6.138], [2.767, 1.993, 9.791], [2.732, 8.831, 11.301], [9.324, 9.931, 8.291], [10.452, 5.591, 10.745], [3.969, 6.852, 8.795], [2.619, 8.9, 7.407], [6.53, 4.688, 8.113], [9.14, 2.236, 12.567], [5.821, 3.624, 11.584], [3.077, 2.262, 8.24], [6.088, 8.315, 7.059], [6.265, 6.781, 6.569], [9.551, 6.72, 10.035], [1.198, 1.956, 11.946], [3.602, 1.123, 5.582], [3.793, 1.332, 12.214], [8.343, 5.433, 6.269], [1.749, 6.509, 7.769], [8.01, 3.298, 14.73], [8.457, 4.663, 17.43], [5.746, 3.326, 8.49], [8.855, 0.852, 9.028], [4.971, 7.709, 9.724], [5.972, 8.356, 8.692], [3.092, 10.142, 5.079], [4.138, 3.494, 8.34], [4.258, 8.074, 15.602], [0.31, 7.818, 21.898], [0.359, 9.569, 23.852], [7.629, 0.927, 18.189], [1.725, 9.567, 22.377], [5.147, 4.861, 15.128], [6.188, 3.94, 18.234], [6.974, 2.56, 22.396], [1.766, 7.847, 19.425], [5.562, 0.815, 21.907], [7.927, 4.251, 19.455], [4.066, 2.504, 19.325], [9.566, 4.311, 23.488], [6.028, 7.84, 18.682], [8.418, 9.565, 23.918], [0.526, 4.325, 19.769], [1.271, 4.674, 17.938], [8.085, 4.31, 22.109], [1.649, 0.911, 17.731], [6.974, 6.061, 22.395], [3.16, 9.565, 23.912], [8.42, 6.065, 23.918], [1.725, 2.566, 22.375], [7.609, 9.607, 20.297], [7.695, 7.711, 19.612], [6.428, 2.478, 12.62], [6.417, 9.35, 16.365], [6.977, 9.562, 22.391], [10.051, 10.196, 18.962], [2.087, 9.67, 20.177], [5.604, 2.561, 23.868], [5.558, 4.31, 21.909], [1.724, 6.067, 22.377], [2.84, 7.818, 22.093], [3.432, 7.616, 18.511], [8.088, 7.812, 22.104], [9.564, 7.813, 23.487], [5.78, 1.92, 18.553], [9.451, 5.532, 19.793], [5.56, 7.806, 21.909], [8.418, 2.56, 23.921], [9.566, 0.814, 23.486], [5.604, 6.059, 23.868], [2.631, 8.463, 14.347], [0.308, 4.316, 21.896], [8.757, 0.79, 19.849], [7.478, 0.758, 14.126], [6.943, 5.922, 20.264], [0.361, 2.566, 23.853], [4.826, 8.829, 17.527], [9.521, 2.86, 19.386], [4.307, 4.314, 23.49], [5.603, 9.563, 23.859], [1.219, 5.793, 16.245], [1.768, 6.001, 20.265], [2.842, 0.815, 22.091], [4.496, 0.128, 18.384], [4.307, 7.814, 23.49], [6.037, 2.013, 16.462], [9.843, 6.218, 15.867], [2.675, 1.048, 19.408], [2.838, 4.319, 22.094], [0.36, 6.065, 23.854], [0.48, 9.869, 17.106], [0.313, 0.82, 21.896], [4.308, 0.813, 23.488], [9.427, 0.189, 16.206], [1.614, 2.579, 20.25], [8.091, 0.813, 22.101], [7.424, 0.434, 16.135], [3.161, 2.566, 23.904], [3.161, 6.068, 23.909], [1.654, 9.729, 15.45], [7.201, 6.217, 15.946], [2.087, 6.654, 14.707], [2.326, 4.868, 10.242], [10.265, 2.707, 16.644], [3.722, 8.749, 12.674], [7.068, 2.458, 20.213], [5.678, 6.746, 14.794], [9.644, 5.359, 13.267], [7.512, 0.654, 9.827], [0.888, 7.923, 17.66], [4.35, 5.223, 19.692], [1.202, 4.162, 15.198], [6.135, 10.368, 11.727], [3.472, 3.091, 14.125], [8.631, 7.397, 17.909], [6.617, 4.053, 16.165]]}, "structure_after_r2SCAN": {"cell_angstrom": [10.5, 10.5, 29.0], "elements": "O Si Si O O Si Si O O Si O O O O O O Si Si O O O O O Si O O O O O Si O O Si Si Si O O O O O Si O Si O O Si O Si O O O O O O Si Si Si O Si O Si O O O O O Si Si Si O O O O O O O Hf O O Hf Hf O Hf O Hf O O Hf O O O Hf O O Hf O Hf O O Hf O O O O Hf O O O Hf Hf O O O Hf O Hf O Hf O O O Hf O Hf O Hf O O O Hf O O Hf O O Hf O Hf O O O Hf O O O O O Ba Ba O O Sc Ba O O Ba O Ba Ba O Sc", "tags": "01110110100100100000110011110000010110001101001101000110001101001101100012212112121121211212222111121122221221122221211121122112121112212211212211111111111111111", "positions_angstrom": [[3.617, 1.126, 7.213], [10.234, 1.202, 11.627], [7.827, 2.048, 13.404], [4.357, 4.035, 11.912], [2.63, 7.328, 5.386], [6.821, 6.308, 11.61], [2.563, 1.182, 11.215], [6.095, 4.151, 5.623], [6.625, 7.0, 13.034], [1.507, 3.139, 6.009], [9.418, 0.23, 5.84], [2.072, 7.791, 10.004], [2.141, 4.634, 5.77], [0.182, 6.115, 5.832], [5.986, 2.999, 10.044], [10.441, 2.784, 5.676], [6.279, 2.517, 5.813], [1.749, 6.162, 6.162], [7.219, 9.412, 6.691], [8.988, 1.961, 7.763], [10.046, 10.205, 12.187], [9.516, 7.674, 13.079], [2.459, 2.173, 5.112], [8.832, 9.543, 6.792], [5.474, 6.645, 10.773], [2.077, 10.221, 10.805], [8.036, 6.645, 10.63], [1.425, 8.333, 12.337], [9.32, 8.074, 6.396], [2.61, 7.685, 8.481], [4.846, 8.746, 6.153], [6.202, 2.205, 7.412], [6.778, 5.261, 6.613], [10.289, 8.576, 12.056], [9.443, 6.507, 6.768], [10.098, 1.332, 10.032], [6.954, 4.705, 11.84], [1.699, 2.822, 7.604], [9.465, 6.393, 8.399], [7.808, 2.2, 5.361], [8.697, 5.854, 16.636], [4.183, 8.978, 10.274], [3.26, 8.761, 5.929], [10.006, 8.186, 10.479], [5.09, 1.649, 5.096], [9.194, 1.832, 6.138], [2.779, 1.973, 9.785], [2.712, 8.789, 11.245], [9.324, 9.931, 8.291], [10.495, 5.56, 10.701], [3.969, 6.852, 8.795], [2.619, 8.9, 7.407], [6.53, 4.688, 8.113], [9.153, 2.144, 12.443], [5.831, 3.545, 11.57], [3.077, 2.262, 8.24], [6.088, 8.315, 7.059], [6.265, 6.781, 6.569], [9.566, 6.681, 10.021], [1.23, 1.875, 11.945], [3.602, 1.123, 5.582], [3.836, 1.203, 12.142], [8.343, 5.433, 6.269], [1.749, 6.509, 7.769], [8.093, 3.082, 14.616], [8.568, 4.312, 17.224], [5.746, 3.326, 8.49], [8.891, 0.854, 9.018], [4.968, 7.705, 9.711], [5.972, 8.356, 8.692], [3.092, 10.142, 5.079], [4.138, 3.494, 8.34], [4.224, 7.734, 15.491], [0.456, 7.382, 21.6], [0.505, 9.134, 23.554], [7.692, 0.468, 17.923], [1.871, 9.132, 22.079], [5.187, 4.656, 15.108], [6.322, 3.552, 18.047], [7.12, 2.125, 22.098], [1.828, 7.421, 19.174], [5.708, 0.38, 21.609], [8.078, 3.836, 19.236], [4.139, 2.132, 18.991], [9.711, 3.876, 23.19], [6.149, 7.381, 18.354], [8.564, 9.13, 23.62], [0.683, 3.878, 19.463], [1.424, 4.26, 17.636], [8.231, 3.875, 21.811], [1.671, 0.48, 17.523], [7.12, 5.626, 22.098], [3.306, 9.13, 23.614], [8.565, 5.629, 23.62], [1.87, 2.131, 22.077], [7.644, 9.207, 20.013], [7.783, 7.322, 19.354], [6.44, 2.377, 12.569], [6.437, 8.92, 16.046], [7.123, 9.127, 22.093], [10.094, 9.666, 18.745], [2.194, 9.243, 19.893], [5.75, 2.125, 23.57], [5.704, 3.875, 21.611], [1.87, 5.632, 22.079], [2.986, 7.382, 21.795], [3.526, 7.216, 18.308], [8.234, 7.377, 21.806], [9.71, 7.378, 23.189], [5.878, 1.54, 18.309], [9.621, 5.085, 19.528], [5.705, 7.371, 21.611], [8.564, 2.125, 23.623], [9.712, 0.379, 23.188], [5.75, 5.624, 23.57], [2.666, 8.169, 14.195], [0.454, 3.881, 21.598], [8.844, 0.368, 19.576], [7.53, 0.552, 13.925], [7.091, 5.516, 19.983], [0.507, 2.131, 23.555], [4.884, 8.441, 17.348], [9.646, 2.409, 19.078], [4.453, 3.879, 23.192], [5.749, 9.128, 23.561], [1.357, 5.462, 15.995], [1.899, 5.56, 19.972], [2.988, 0.38, 21.793], [4.592, -0.264, 18.176], [4.453, 7.378, 23.192], [6.131, 1.655, 16.239], [9.975, 5.862, 15.663], [2.784, 0.62, 19.135], [2.984, 3.884, 21.796], [0.506, 5.629, 23.556], [0.496, 9.446, 16.885], [0.459, 0.385, 21.598], [4.454, 0.378, 23.19], [9.463, -0.212, 15.978], [1.741, 2.146, 19.971], [8.237, 0.378, 21.803], [7.468, 0.016, 15.9], [3.307, 2.131, 23.606], [3.307, 5.632, 23.611], [1.684, 9.439, 15.248], [7.361, 5.882, 15.738], [2.134, 6.32, 14.392], [2.399, 4.894, 10.313], [10.35, 2.335, 16.313], [3.747, 8.622, 12.565], [7.208, 2.014, 19.943], [5.776, 6.547, 14.761], [9.628, 5.176, 13.133], [7.565, 0.687, 9.846], [1.039, 7.489, 17.36], [4.484, 4.848, 19.409], [1.263, 3.845, 14.919], [6.127, 10.276, 11.636], [3.572, 2.857, 14.107], [8.793, 7.051, 17.695], [6.702, 3.768, 16.021]]}, "run_times": ["melt and quench of 2 cells with the learned potential PET-MAD, 64 runs (161 atoms): 2,143 to 4,355 s each on 4 vCPUs (AMD EPYC, Intel Xeon).", "r²SCAN relaxation, 127 runs (161 atoms): 105 to 1,159 s each on 16 vCPUs (AMD EPYC, Intel Xeon).", "HSE06 single point, 4 runs (161 atoms): 403 to 1,160 s each on 16 vCPUs (AMD EPYC, Intel Xeon)."]}